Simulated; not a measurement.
{"formula": "BaZr(BO3)2", "space_group": "R-3", "property": "core-level shift in X-ray photoemission", "of": {"line": "Ba 3d", "reference": "barium, in space group 229"}, "method": {"name": "r²SCAN without spin–orbit coupling, with a core electron taken out of one atom in a supercell of 80 atoms, and the valence electrons relaxed (ΔSCF). Our own script subtracts the reference crystal's result", "program": "VASP 6.6.1, with our DFT code and pydefect 0.10.1 for a charged supercell's images", "known_error": "In our tests on 16 lines of oxides with a gap, 11 shifts were 0.4 to 1.5 eV above the measured ones, by 1.1 on average, and the others, which were Ti's and those of the narrow-gap Bi₂O₂Se, were up to 0.8 below them."}, "notes": ["The hole leaves the supercell charged. The screening part includes a correction of +0.61 eV for its periodic images, with the electrons' permittivity of 2.9 to 3.4 that our DFT code gives in r²SCAN.", "Counted from the valence band's top, as the known error's measurements of such crystals are too, a shift tells as much of that top as of the atom's charge. Counted from the Fermi level, as most spectra are, the line would lie higher by up to that top's real distance from the conduction band. The top is r²SCAN's, whose error differs between kinds of state, so a small shift between two crystals with unlike tops may be the functional's.", "A positive shift is a higher binding energy than the reference's. The initial-state part is from the level's depth in the ground state, and the screening part is positive where the hole is screened less well than in the reference. Satellites, vibrations and surfaces are left out.", "The level's depth is from the crystal's own cell, and the screening part from two runs of the supercell with the same settings, with the hole and without. There the hole's atom is a species of its own, and the others may have softer PAW files.", "The reference was calculated at its measured structure.", "The remaining notes are on the crystal's structure and ground state.", "The gap in r²SCAN is typically 20 to 30% too narrow, by our tests."], "structure": {"cell": {"a": 5.182, "c": 16.957}, "sites": [["Ba", "3a", 0, 0, 0], ["Zr", "3b", 0, 0, 0.5], ["B", "6c", 0, 0, 0.2384], ["O", "18f", 0.0345, 0.4619, 0.9066]], "relaxed_in": "r²SCAN", "starting_structure": "a calculated one from the Alexandria database"}, "values": {"binding_energy_from_the_valence_band_top_eV": 778.59, "binding_energy_shift_eV": -1.91, "initial_state_part_eV": -4.19, "screening_part_eV": 2.29, "counted_from": "the valence band's top", "reference_counted_from": "the Fermi level"}, "ground_state": {"method": "r²SCAN", "program": "our DFT code", "energy_above_hull_meV_per_atom": 0, "magnetic_order": "none"}, "run_times": {"this_property": ["Our DFT code, r²SCAN DFPT permittivity and Born charges with their ground state (10 atoms, 81 k-points, further k-points of its own for the field's response): 8 s on 16 vCPUs (Intel Xeon).", "pydefect, image-charge correction: 2 s on 4 vCPUs (AMD EPYC).", "Its runs, timed or not, include those on its reference."]}}